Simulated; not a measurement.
{"formula": "Rb3Li2VF9", "space_group": "C2/m", "property": "relaxed structure and formation energy", "method": {"name": "r²SCAN+U (U = 1 eV on V)", "program": "dft", "known_error": "On oxides and halides with a U in our tests, it missed measured formation enthalpies by 0.03 eV per atom and volumes by 1% on average. Its competing phases and elements may have used any of our builds. Put on one zero, their energies agreed within 0.13 meV per atom in nine of ten, but about one magnetic run in fifty ended in another state."}, "notes": ["A learned potential took the relaxation's first steps, and DFT finished it. No distortion of lower symmetry was looked for, except any that an order of spins or orbitals brings, so the crystal may be unstable against one.", "The hull is built from a list of measured and predicted phases of these elements, in the same method. Most of those were relaxed by a learned potential and then loosely by DFT, which in a few left the potential's cell as it was.", "The energies of the metals with a U, and of O₂, F₂ and Cl₂, each have a shift that is fitted to measured formation enthalpies.", "In our tests on fluorides of Cr and Co, the method favoured the metal's higher valence by about 0.2 eV per metal atom, which bears on the energy above the hull.", "A label such as Rb1 counts that element's sites, in the structure's order.", "The formation energy is relative to bcc Rb, bcc Li, V's fitted energy and F₂'s fitted energy.", "Our list of phases has no other structure of this formula, so none was compared.", "In our tests on five chlorides and bromides, the gap in r²SCAN with a U was up to 1.5 eV too narrow. We have tested no fluoride, whose gap may be several eV too narrow.", "r²SCAN+U can choose the wrong magnetic order, or give one to a crystal that really has none.", "A U can give moments to a compound with one d electron that really has none, as it does the metal SrVO₃, and VO₂, whose ions really pair.", "With a U, an order of the d orbitals can distort a crystal far more than it really does."], "caution": "Some of these results are doubtful; see the notes after them.", "structure": {"cell": {"a": 10.197, "b": 5.862, "c": 7.415, "beta": 90.76}, "sites": [["Rb", "2a", 0, 0, 0], ["Rb", "4i", 0.3317, 0, 0.6872], ["Li", "4i", 0.3339, 0, 0.0947], ["V", "2c", 0, 0, 0.5], ["F", "2b", 0, 0.5, 0], ["F", "4e", 0.25, 0.25, 0], ["F", "4i", 0.15, 0, 0.3579], ["F", "8j", 0.0728, 0.2257, 0.6421]], "relaxed_in": "r²SCAN+U (U = 1 eV on V)", "before_relaxation": {"source": "a calculated one from the Alexandria database", "space_group": "P-3m1", "cell": {"a": 6.019, "c": 7.622}, "sites": [["Rb", "1a", 0, 0, 0], ["Rb", "2d", "1/3", "2/3", 0.3123], ["Li", "2d", "1/3", "2/3", 0.9095], ["V", "1b", 0, 0, 0.5], ["F", "3e", 0.5, 0, 0], ["F", "6i", 0.1493, 0.8507, 0.6396]]}}, "values": {"formation_energy_eV_per_atom": -3.117, "energy_above_hull_meV_per_atom": 21, "band_gap_eV": 1.46, "gap_is_direct": true, "least_direct_gap_eV": 1.46, "density_g_per_cm3": 3.69, "volume_Å3_per_atom": 14.77, "magnetic_order": "ferromagnetic", "kind_of_order_is_decided_in_this_method": false, "net_moment_μB_per_formula_unit": 1.0, "dimensions_of_bonding": 3, "is_polar": false, "nearest_neighbours_Å": {"Li–F": 1.83, "V–F": 1.84, "Rb–F": 2.87}, "neighbours": {"Rb1": "12 F at 2.93 to 3.07 Å [RbF₁₂ cuboctahedron]", "Rb2": "12 F at 2.87 to 3.09 Å and 1 Li at 3.02 Å [RbF₁₂ cuboctahedron]", "Li": "3 F (2 at 1.83 and 1 at 1.84 Å) [LiF₃, with angles of 106°]", "V": "6 F (4 at 1.84 and 2 at 1.87 Å) [VF₆ octahedron]", "F1 and F2": "2 Li at 1.83 to 1.84 Å (180° apart) and 4 Rb at 2.87 to 2.94 Å", "F3 and F4": "1 V at 1.84 to 1.87 Å and 4 Rb at 2.96 to 3.09 Å"}, "shortest_distances_of_other_pairs_Å": {"Rb–V": 3.64, "Li–Li": 3.67}, "lowest_mixture_of_other_formulas": [{"formula": "Rb2VF6", "space_group": "C2/m", "share_of_atoms": 0.6, "formation_energy_eV_per_atom": -3.175, "structure_is_by_analogy": true}, {"formula": "LiF", "space_group": "Fm-3m", "share_of_atoms": 0.267, "formation_energy_eV_per_atom": -3.182, "structure_is_from": "the Materials Project"}, {"formula": "RbF", "space_group": "Fm-3m", "share_of_atoms": 0.133, "formation_energy_eV_per_atom": -2.881, "structure_is_from": "the Materials Project"}], "energy_above_that_mixture_meV_per_atom": 21}, "notes_on_the_results": {"notes": ["The lowest orders that were compared lie within 1 meV per magnetic atom of each other, so in this method the crystal would order only below about 10 K, if at all, unless other pairs of spins couple more strongly.", "The crystal's relaxation began in space group P-3m1 with 15 atoms in the primitive cell, and didn't keep that symmetry.", "Through its 3 F, Li shares corners with 3 Li (Li–F–Li 180°). Through its 6 F, V shares no corner. That count leaves out Rb.", "The magnetic order is undecided, since the lowest states are too close to rank with confidence.", "Occupations of the d shells' natural orbitals, out of 1 for each spin, with U = 1 eV on V: V, majority 0.99, 0.30, 0.28, 0.19, 0.18 and minority 0.27 × 2, 0.17, 0.16, 0.13.", "The electrons with a U may settle in several states, and this is the lowest that a search found in this cell. The orbitals with a U have less symmetry than the starting structure, and the atoms were free to follow.", "The band gap is direct, at the zone-boundary point k = (1, 0, −0.5). Both edges of the gap belong to the majority spin. Here k is in the reciprocal axes of the conventional cell."]}, "run_times": {"relaxation_and_ground_state": ["The learned potential PET-OMat, first guess at the structure, which DFT may not use (15 atoms): 7 s on 4 vCPUs (AMD EPYC).", "r²SCAN+U single point (15 atoms, 36 k-points, spin-polarised): 21 s on 4 vCPUs (Intel Xeon).", "r²SCAN+U search for the lowest filling of the orbitals, 3 runs (15 atoms, 18 k-points, spin-polarised, light settings): 16 s to 2.4 min each on 4 vCPUs (Intel Xeon), summing to 4.8 min.", "r²SCAN+U single point, 14 runs (15 atoms): from 12 s (48 k-points, light settings) to 35 s (36 k-points, spin-polarised) on 4 vCPUs (Intel Xeon), summing to 5.2 min.", "r²SCAN+U single point, 5 runs (30 atoms, spin-polarised, light settings): from 9 s to 22 s (both of those: 24 k-points) on 16 vCPUs (Intel Xeon), summing to 72 s.", "r²SCAN+U relaxation, 6 runs (spin-polarised): from 15 s (15 atoms, 36 k-points, 6 steps) to 44 s (15 atoms, 48 k-points, 5 steps) on 16 vCPUs (Intel Xeon), summing to 2.7 min.", "r²SCAN+U single point with band energies, 2 runs (15 atoms, 196 k-points, spin-polarised): 20 s (bands at 17 k-points) and 42 s (bands at 92 k-points) on 16 vCPUs (Intel Xeon).", "Together these used 2.0 vCPU-hours."]}}